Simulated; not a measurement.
{"formula": "ScMgAu2Zn2", "space_group": "P-3m1", "property": "optical response and colour of a metal", "method": {"name": "r²SCAN", "program": "dft", "known_error": "In our tests on 21 metals, its reflectance near 633 nm missed the measured one by 4 percentage points in the median, but by 19 to 28 in copper, TiN and AuAl₂, and in an earlier test by 38 in VN."}, "notes": ["The spectrum is that of independent particles, without local fields or spin–orbit coupling. The free electrons' damping isn't calculated, but taken as 0.1 eV. The transitions between bands are smeared by 0.1 eV, and their lifetimes, which would smooth peaks and dips, are left out.", "A reflectance is a flat surface's at normal incidence, and the colour is that of its mirror reflection in daylight. They and ε are means over polarisations. The film is free-standing and has that mean ε, and the sunlight is AM1.5G. The sphere is far smaller than the wavelength, and a value for a range is a mean over photon energy.", "r²SCAN puts the filled d bands of Au too high, so any transitions from them begin too low, in a true metal by some tenths of an eV.", "The lowest plasmon is taken as the first energy at which ε₁ rises through zero with an ε₂ under 2, or under 5 if that zero is sharp. The strongest peak of energy loss can lie far higher. Over 8 eV ε₁ often grazes zero, so the plasmon can be many eV wide, and another zero could have counted. Its energy hasn't been tested against measurement."], "structure": {"cell": {"a": 4.439, "c": 6.154}, "sites": [["Sc", "1a", 0, 0, 0], ["Mg", "1b", 0, 0, 0.5], ["Au", "2d", "1/3", "2/3", 0.2509], ["Zn", "2d", "1/3", "2/3", 0.7387]], "relaxed_in": "r²SCAN", "starting_structure": "a calculated one from the Alexandria database"}, "values": {"unscreened_plasma_energy_of_free_electrons_eV": 6.07, "least_unscreened_plasma_energy_over_polarisations_eV": 6.02, "polarisation_of_plasmon_and_onset": "none, as they are those of the mean ε", "lowest_plasmon_eV": 11.53, "interband_onset_eV": null, "reflectance_percent": {"450 nm": 49, "550 nm": 49, "633 nm": 60, "650 nm": 62}, "permittivity_at_633_nm": {"ε1": -5.0, "ε2": 11}, "interband_ε2": {"0.5 eV": 61, "0.75 eV": 43, "1 eV": 26, "1.25 eV": 15, "1.5 eV": 12, "2 eV": 11, "3 eV": 9.1, "5 eV": 6.3}, "plasmonic_quality_−ε1/ε2_at_633_nm": 0.45, "colour_CIELAB": {"L*": 77, "a*": 6, "b*": 3, "C*": 6}, "sunlight_absorbed_by_an_opaque_piece_percent": 33, "daylight_through_a_10_nm_film_percent": 33, "width_of_hyperbolic_range_eV": 0.0, "absorption_of_a_small_sphere_in_water_um2_per_um3": {"400 to 700 nm": 22, "700 to 1350 nm": 5.3}, "mean_interband_ε2_from_800_to_2500_nm": 28}, "ground_state": {"method": "r²SCAN", "program": "dft", "energy_above_hull_meV_per_atom": 5, "magnetic_order": "none"}, "notes_on_the_results": {"notes": ["The free electrons' plasma energy is 6.07 eV (6.1 across c and 6.0 along c). The mean ε₁ first rises through zero at 3.15 eV, but with an ε₂ of 9.7 that is too damped to count as a plasmon. The lowest zero that is sharp, or has little loss, is the plasmon at 11.53 eV.", "Up to 8 eV, the mean ε₂ of the transitions between bands has a local peak of 14 at 3.8 eV. It is already over 1 at 0.3 eV, the lowest energy that is looked at, so no onset is given. A clear window, in which it stays under 1 just above the plasmon, is looked for only where the plasmon lies under 5 eV.", "At 633 nm, by axis, ε is −8.5 + 8.2i across c and 2.0 + 17i along c. Depending on the polarisation, it reflects 66% across c and 49% along c, a contrast of 18 points by the unrounded values.", "Between 0.5 and 5 eV, a small sphere of it in water absorbs with its most prominent peak at 2.16 eV, where its cross-section for each volume is 25 μm² per μm³ and ε is −3.4 + 7.2i for the polarisation that absorbs most. By 5 eV that cross-section has risen further, to 84. The sphere's plasmon needs ε₁ near −3.5 and a small ε₂.", "From 2.77 eV to 3.73 eV, ε₁ is negative for one polarisation and positive for another, and that is the widest of several such stretches. But to count as hyperbolic it has to be larger in size than ε₂ in both, and no such range is 0.05 eV wide. Within that stretch it comes nearest at 3.16 eV, where ε is 2.5 + 11i across c and −4.8 + 7.2i along c."]}, "run_times": {"this_property": ["r²SCAN single point with independent-particle optics (6 atoms, 700 k-points, 80 bands, k·p interpolation between the k-points): 54 s on 4 vCPUs (AMD EPYC)."]}}